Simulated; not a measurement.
{"formula": "CaFeSi2O6", "space_group": "P-1", "property": "the elastic constants, and the bulk, shear and Young's moduli", "method": {"name": "small strains, starting from the crystal as relaxed in revPBE", "program": "our DFT code", "run_in": "revPBE", "as_run": ["Our DFT code strained the relaxed crystal, in revPBE."], "by_quantity": ["bulk modulus: revPBE, Hill's mean"], "in_general": "The cell is strained slightly along each independent direction, its atoms are relaxed, and the elastic constants are read from the stresses, in the ground state's own method and magnetic order. The moduli are Hill's means for a dense polycrystal at 0 K. They say how a perfect crystal gives at first, and nothing of when it yields or breaks. Our DFT code, VASP or ABINIT gives the forces and stresses, and our own scripts fit the constants to them. Outside our DFT code they also relax the atoms, and they correct VASP's stress for its cutoff."}, "notes": ["Our DFT code strained the relaxed crystal, in revPBE."], "values": {"bulk_modulus_in_GPa": 90, "shear_modulus_in_GPa": 48, "Young's_modulus_in_GPa": 123}, "structure": {"cell": {"a": 5.312, "b": 6.756, "c": 6.873, "alpha": 83.8, "beta": 79.8, "gamma": 77.8}, "sites": [["Ca", "2i", 0.2362, 0.1967, 0.2906], ["Fe", "2i", 0.2836, 0.5837, 0.9212], ["Si", "2i", 0.2366, 0.1208, 0.8062], ["Si", "2i", 0.2647, 0.6958, 0.3877], ["O", "2i", 0.0011, 0.1302, 0.6673], ["O", "2i", 0.1457, 0.2933, 0.9665], ["O", "2i", 0.1845, 0.6228, 0.6161], ["O", "2i", 0.3306, 0.8885, 0.8885], ["O", "2i", 0.3374, 0.5248, 0.2256], ["O", "2i", 0.4989, 0.1672, 0.6383]], "relaxed_in": "revPBE", "starting_structure": "a measured one from the Crystallography Open Database"}, "notes_on_the_results": {"notes": ["Elastic constants in GPa (atoms relaxed under strains of about 1%, x along a and y in the plane of a and b): C₁₁ = 181, C₁₂ = 53.2, C₁₃ = 54.0, C₂₂ = 176, C₂₃ = 79.2, C₃₃ = 141, C₄₄ = 48.5, C₅₅ = 49.9, C₆₆ = 53.0, C₁₄ = 2.6, C₁₅ = −26.3, C₁₆ = −18.8, C₂₄ = 13.7, C₂₅ = −4.9, C₂₆ = −5.1, C₃₄ = 15.3, C₃₅ = −17.1, C₃₆ = −5.0, C₄₅ = 2.8, C₄₆ = −0.7, C₅₆ = −9.7.", "A polycrystal, by Hill's mean: bulk modulus 90.2 GPa, shear modulus 48.2 GPa, Young's modulus 123 GPa, Poisson's ratio 0.27."]}, "run_times": {"this_calculation": ["Our DFT code, revPBE relaxation in a fixed cell for the elastic constants, 13 runs (40 atoms, 120 k-points, spin-polarised): from 2.1 min (3 steps) to 9.6 min (9 steps) on 16 vCPUs, summing to 81 min.", "Our DFT code, revPBE single point for the elastic constants (40 atoms, 120 k-points, spin-polarised): 82 s on 16 vCPUs (Intel Xeon).", "Together these used 22 vCPU-hours."]}}